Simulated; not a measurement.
{"formula": "Y4Ni3RuSi4", "space_group": "P-4m2", "property": "orbital make-up of the electronic states", "method": {"name": "r²SCAN, with Löwdin's projections of the states", "program": "our DFT code", "known_error": "In our tests on 61 crystals, our DFT code and VASP agreed within 0.05 eV on a centre and 1 point on a share nine times in ten, but another choice of orbitals often changes a share by 10 to 60% of itself, and typically moves a centre by 0.1 eV, or by 0.3 for an early metal's d and 0.7 for a metal's p."}, "notes": ["Our DFT code projects the states on free atoms' orbitals, made orthogonal by Löwdin's method, and our own script averages over energy, so counts and shares are approximate.", "A shell's centre is the mean energy of the middle 80% of its filled states, over all its element's atoms, and its marks are the means around their 10% and 90% points. Its count includes its share of the bonds, so a formally empty shell has one too.", "Energies are from the Fermi level, and states are counted down to −12 eV, or −17 for Y 4d and Si 3p. A shell may have gaps between its marks, so its centre is a mean and needn't be a level. Weight in a distant band can pull a mark far out, and the centre too.", "Densities of states are of both spins, and are converged to about 5%, except beside narrow peaks and in dips. Those at the Fermi level are averaged over about 0.1 eV, so beside a steep edge they take in its tail.", "The rest of the states lies in shells that aren't named, such as most elements' outer s, or in no orbital, as between the atoms. Most metals' empty p shells aren't projected on, so their neighbours' counts and shares take in part of that weight.", "The d shell of Y is wide enough to take in part of the neighbours' states, so its weight in the filled states and at the Fermi level can be too high."], "caution": "The crystal's structure or ground state is in some doubt; see the notes after the results.", "structure": {"cell": {"a": 4.008, "c": 13.39}, "sites": [["Y", "2g", 0, 0.5, 0.1559], ["Y", "2g", 0, 0.5, 0.6673], ["Ni", "1a", 0, 0, 0], ["Ni", "1b", 0.5, 0.5, 0], ["Ni", "1c", 0.5, 0.5, 0.5], ["Ru", "1d", 0, 0, 0.5], ["Si", "2g", 0, 0.5, 0.401], ["Si", "2g", 0, 0.5, 0.9083]], "relaxed_in": "r²SCAN", "starting_structure": "a calculated one, made by putting other elements into a structure from the Materials Project or the Crystallography Open Database and relaxing it with the learned potential PET-OMat"}, "values": {"filled_shells": {"Y 4d": {"electrons_per_atom": 2.2, "centre_eV": -2.22, "lower_mark_eV": -6.7, "upper_mark_eV": -0.3}, "Ni 3d": {"electrons_per_atom": 8.9, "centre_eV": -2.39, "lower_mark_eV": -3.8, "upper_mark_eV": -1.1}, "Ru 4d": {"electrons_per_atom": 7.5, "centre_eV": -2.94, "lower_mark_eV": -5.3, "upper_mark_eV": -1.1}, "Si 3p": {"electrons_per_atom": 3.1, "centre_eV": -3.25, "lower_mark_eV": -5.1, "upper_mark_eV": -0.9}}, "states_at_the_fermi_level_per_eV_per_atom": 0.66, "mean_states_per_eV_per_atom_in_ranges_from_the_fermi_level": {"−1.5 to 0 eV": 0.65, "−0.3 to 0 eV": 0.64, "0 to 0.3 eV": 0.65, "0 to 1.5 eV": 0.56}, "shares_at_the_fermi_level_percent": {"Y 4d": 39, "Ni 3d": 25, "Si 3p": 20, "Ru 4d": 7, "the rest": 10}, "states_at_the_fermi_level_per_eV_per_atom_of_its_element": {"Y 4d": 0.77, "Ni 3d": 0.65, "Ru 4d": 0.52, "Si 3p": 0.39}}, "ground_state": {"method": "r²SCAN", "program": "our DFT code", "energy_above_hull_meV_per_atom": 33, "magnetic_order": "ferromagnetic", "kind_of_order_is_decided_in_this_method": false}, "notes_on_the_results": {"notes": ["Within 1.5 eV of the Fermi level the density of states, per eV and atom and averaged over about 0.1 eV, is highest (0.86) at +0.40 eV. Within 1.5 eV of the Fermi level it is lowest (0.36) at +0.95 eV.", "The remaining notes are on the crystal's structure and ground state.", "The magnetic order is undecided, since a rougher run with opposed spins, which are slight within the atomic spheres, ended near or below parallel spins and wasn't followed up. DFT often gives a metal weak moments that the real one lacks, so this one's may not be real."]}, "run_times": {"this_property": ["Our DFT code, r²SCAN single point with density of states, 2 runs (12 atoms, 1,280-point k-mesh for the density of states, spin-polarised): 81 s (243 k-points) and 3.0 min (676 k-points) on 16 vCPUs (AMD EPYC)."]}}